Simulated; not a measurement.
{"material": "amorphous SiO₂/largely crystalline HfO₂ with an oxide layer of 50% Lu and 50% Y", "family": "dipole layers between amorphous silica and largely crystalline hafnia", "design": {"dopant": "Lu", "codopant": "Y", "share": 50}, "added_cations_1e14_per_cm2": {"Lu": 3.63, "Y": 3.63}, "method": "Learned potentials made this structure. NEP89 quenched the two films, and PET-MAD relaxed them, and then, with every mass set to 25 u, melted the middle of the stack at 5000 K, held it at 3200 K for 4.5 ps, cooled it to 1400 K in 9 ps and then to 100 K, and relaxed it. r²SCAN at 500 eV (PAW, Γ point, dipole correction) then relaxed it for up to 12 steps, towards 0.12 eV/Å. Atoms tagged 0 stayed where the potentials put them, and those tagged 2 moved as one body. The undoped stacks' and crystalline oxides' values were calculated beforehand in the DFT code, with the same PAW files. A threshold shift is the vacuum step of a blank, which is the same stack with a layer of HfO₂, less this stack's.", "check_against_measurements": "This method missed its check: for six elements, differences between mean shifts were 0.32 V off, where 0.25 was allowed and predicting no change gives 0.44. That supports a large change's direction, and not its size. The other quantities are unchecked. No measured shift was compared for Lu. Measured with Y alone, in other stacks: −0.14 V for 0.1 nm of its oxide, and −0.22 V for 0.7 nm (Zheng et al., IEEE Transactions on Electron Devices, 2022).", "limits": "There is no silicon channel, gate metal or fixed charge, and the layer was put at the interface by hand. The potentials have no explicit long-range electrostatics. PET-MAD's energies favour large dipoles more than r²SCAN's do, so it probably exaggerates differences between layers. The slab's free faces can set its gap. The melt's height is fixed by an assumed volume for each oxide, which the added thickness mostly repeats.", "note": "This is one small glass. Its step scatters from glass to glass by 0.6 to 1.2 V, depending on the layer, so only the mean of many is a prediction. A state's shares are as the DFT code divides it among the atoms, and another division would give other shares.", "zero_of_the_shifts": "The blank only adds HfO₂ to HfO₂, which should shift nothing, yet its vacuum step lies 0.26 ± 0.05 V from that of the stack with no layer, for an unknown cause. So the zero of these shifts is unsure by about that much, and those from the blank were mostly more negative than the measured ones.", "threshold_shift_of_all_cells_V": {"mean": -0.373, "standard_error": 0.077, "cells": 128, "mean_from_the_stack_with_no_layer": -0.108}, "r2SCAN": {"vacuum_step_hafnia_less_silica_eV": -1.914, "slab_gap_eV": 3.798, "highest_filled_state_shares": {"O": 0.86, "Si": 0.01, "Hf": 0.01, "Lu": 0.1, "Y": 0.02}, "lowest_empty_state_shares": {"O": 0.4, "Si": 0.0, "Hf": 0.6, "Lu": 0.0, "Y": 0.0}, "threshold_shift_V": 0.575, "largest_force_left_eV_per_angstrom": 0.483, "dopants": {"Lu": {"effective_coordination_number": 5.68, "oxygen_bond_angstrom": 2.219, "share_of_its_oxygens_on_Si": 0.32, "share_of_its_oxygens_on_Hf": 0.53}, "Y": {"effective_coordination_number": 5.42, "oxygen_bond_angstrom": 2.28, "share_of_its_oxygens_on_Si": 0.52, "share_of_its_oxygens_on_Hf": 0.48}}, "Si_O_Si_bridges": 42, "oxygens_on_one_Si": 12, "O_O_bonds": 0}, "structure_from_the_learned_potentials": {"cell_angstrom": [10.5, 10.5, 29.0], "elements": "O Si O O O O Si O O O Si O O O Si O O Si O Si O Si O O O Si O Si Si O Si Si O O O O Si O O O O O Si O O O O O Si Si Si Si O O O O O O O O Si O O Si Si Si O O Si O Si O Hf O O O Hf Hf Hf O O O Hf Hf O O O Hf Hf O O Hf O O O O Hf O O Hf Hf Hf O O O O O O Hf O Hf O O O O O Hf O Hf Hf O Hf O Hf O O O O O O Hf O Hf O O O O O Hf Hf O O O O Lu Lu Lu O O O O O O O Y O O O Y Y O Lu Y O", "tags": "10101111011001011011101010001011110111000010000100101010010000010110110022222221112212211212111112211222112221112121212121212121221122121211121111111111111111111111", "positions_angstrom": [[0.905, 0.386, 16.725], [9.276, 6.598, 8.734], [1.535, 10.397, 10.534], [2.996, 5.014, 5.017], [8.106, 2.35, 11.213], [10.464, 6.997, 12.235], [7.432, 5.948, 13.44], [10.366, 0.714, 12.653], [1.563, 6.036, 6.748], [8.759, 6.337, 10.22], [1.299, 4.352, 15.276], [9.256, 2.443, 7.302], [2.486, 1.594, 8.742], [8.573, 5.197, 12.526], [8.118, 1.306, 7.191], [9.41, 0.421, 10.146], [3.82, 6.283, 11.776], [5.619, 5.34, 8.288], [4.079, 0.601, 10.951], [2.918, 0.378, 9.813], [0.042, 4.606, 11.04], [3.418, 9.474, 7.272], [4.022, 3.678, 12.124], [8.483, 7.932, 8.216], [5.396, 10.386, 13.21], [4.455, 5.193, 5.72], [5.246, 6.572, 5.358], [1.819, 4.564, 6.085], [5.327, 10.228, 11.564], [4.248, 5.209, 7.378], [5.103, 9.417, 14.504], [1.061, 3.708, 10.137], [7.04, 5.706, 16.864], [1.185, 3.022, 16.168], [0.328, 7.123, 8.681], [5.052, 8.621, 11.353], [0.24, 0.739, 11.075], [2.516, 4.425, 10.204], [0.644, 3.569, 8.589], [4.739, 2.2, 7.434], [10.146, 8.079, 6.307], [4.772, 8.794, 6.696], [9.654, 5.881, 11.482], [6.522, 4.073, 7.769], [7.016, 1.912, 6.157], [3.622, 9.763, 8.874], [6.17, 6.789, 7.816], [4.602, 2.838, 14.582], [5.922, 2.996, 6.678], [5.887, 7.631, 6.443], [7.88, 1.108, 10.206], [8.675, 8.676, 6.79], [10.377, 4.552, 14.467], [8.685, 10.321, 6.839], [0.78, 2.309, 10.904], [0.257, 4.085, 5.982], [2.465, 3.141, 6.606], [8.099, 7.158, 14.334], [2.119, 8.528, 7.125], [7.323, 1.287, 8.606], [10.026, 3.853, 7.435], [3.101, 0.407, 6.538], [5.366, 3.873, 5.418], [4.923, 7.338, 12.33], [0.922, 7.451, 7.187], [3.4, 3.049, 13.553], [6.314, 6.514, 12.444], [9.201, 5.213, 7.836], [3.895, 4.838, 10.979], [5.095, 5.078, 9.841], [3.167, 1.871, 7.286], [7.318, 8.254, 5.953], [9.724, 2.464, 22.453], [8.369, 9.468, 23.914], [3.119, 5.964, 23.923], [8.369, 5.964, 23.915], [9.737, 5.963, 22.446], [7.068, 4.212, 23.552], [9.737, 9.465, 22.444], [9.59, 4.154, 18.034], [6.417, 9.328, 15.5], [4.052, 8.002, 18.246], [1.822, 7.714, 23.553], [7.074, 7.715, 23.544], [9.436, 2.463, 20.348], [8.311, 0.728, 21.963], [5.919, 2.466, 23.981], [0.409, 2.273, 17.85], [5.482, 2.314, 18.494], [3.061, 4.207, 21.972], [1.41, 8.516, 14.745], [1.814, 0.716, 23.56], [7.087, 5.852, 19.743], [4.17, 9.465, 20.377], [6.961, 2.674, 19.763], [9.602, 5.915, 20.266], [8.019, 7.684, 19.888], [0.667, 2.464, 23.983], [5.59, 4.212, 22.168], [2.781, 0.573, 19.914], [3.117, 4.272, 19.814], [4.485, 5.965, 22.451], [0.341, 4.212, 22.17], [5.929, 5.97, 23.973], [1.451, 5.713, 16.218], [6.689, 0.538, 18.233], [3.073, 7.716, 21.969], [5.589, 0.718, 22.168], [4.472, 2.466, 22.46], [0.996, 0.862, 19.151], [0.109, 9.629, 18.194], [1.708, 3.265, 18.977], [5.93, 9.463, 23.974], [4.142, 0.655, 18.394], [5.6, 7.716, 22.157], [6.884, 9.448, 20.218], [7.068, 0.717, 23.552], [4.076, 2.423, 20.305], [4.484, 9.466, 22.452], [7.904, 7.666, 16.417], [3.11, 2.467, 23.941], [2.781, 7.658, 19.799], [8.312, 4.205, 21.964], [8.427, 4.24, 19.854], [0.678, 5.968, 23.977], [1.806, 5.922, 19.365], [3.118, 9.467, 23.925], [2.513, 4.342, 14.2], [0.341, 0.719, 22.169], [3.06, 0.728, 21.974], [5.451, 9.511, 18.791], [6.72, 8.017, 18.129], [1.816, 4.212, 23.559], [8.361, 2.466, 23.932], [9.328, 7.665, 18.391], [0.351, 7.715, 22.16], [1.678, 9.275, 19.881], [8.324, 7.717, 21.959], [8.163, 0.784, 19.825], [0.188, 6.176, 18.032], [9.43, 9.627, 20.092], [0.677, 9.462, 23.976], [4.219, 6.05, 20.289], [9.03, 9.342, 16.541], [8.513, 4.278, 16.007], [5.431, 6.166, 18.248], [5.359, 4.34, 15.726], [6.562, 2.845, 16.854], [6.991, 4.74, 14.404], [6.726, 0.134, 10.874], [1.291, 7.937, 17.738], [4.653, 7.927, 13.854], [9.176, 1.072, 18.044], [8.71, 2.296, 15.005], [7.81, 0.729, 16.209], [4.389, 6.104, 16.325], [2.442, 1.76, 13.539], [4.52, 4.108, 18.285], [9.398, 2.744, 12.913], [2.943, 7.654, 16.132], [3.77, 9.788, 15.367], [1.792, 0.159, 14.776], [10.485, 7.007, 14.346], [9.497, 6.354, 16.31]]}, "structure_after_r2SCAN": {"cell_angstrom": [10.5, 10.5, 29.0], "elements": "O Si O O O O Si O O O Si O O O Si O O Si O Si O Si O O O Si O Si Si O Si Si O O O O Si O O O O O Si O O O O O Si Si Si Si O O O O O O O O Si O O Si Si Si O O Si O Si O Hf O O O Hf Hf Hf O O O Hf Hf O O O Hf Hf O O Hf O O O O Hf O O Hf Hf Hf O O O O O O Hf O Hf O O O O O Hf O Hf Hf O Hf O Hf O O O O O O Hf O Hf O O O O O Hf Hf O O O O Lu Lu Lu O O O O O O O Y O O O Y Y O Lu Y O", "tags": "10101111011001011011101010001011110111000010000100101010010000010110110022222221112212211212111112211222112221112121212121212121221122121211121111111111111111111111", "positions_angstrom": [[0.741, 0.684, 16.285], [9.276, 6.598, 8.734], [1.633, 10.438, 10.598], [2.996, 5.014, 5.017], [8.232, 2.44, 11.095], [10.532, 7.143, 11.931], [7.345, 6.19, 13.176], [10.485, 0.748, 12.658], [1.563, 6.036, 6.748], [8.674, 6.307, 10.167], [1.438, 4.618, 15.006], [9.256, 2.443, 7.302], [2.486, 1.594, 8.742], [8.619, 5.381, 12.501], [8.118, 1.306, 7.191], [9.488, 0.431, 10.13], [3.779, 6.423, 11.616], [5.619, 5.34, 8.288], [4.188, 0.804, 10.803], [2.967, 0.418, 9.79], [0.018, 4.632, 10.997], [3.418, 9.474, 7.272], [4.156, 3.816, 12.065], [8.483, 7.932, 8.216], [5.414, 10.567, 13.026], [4.455, 5.193, 5.72], [5.246, 6.572, 5.358], [1.819, 4.564, 6.085], [5.386, 10.37, 11.406], [4.248, 5.209, 7.378], [5.014, 9.596, 14.262], [1.076, 3.743, 10.117], [6.954, 6.034, 16.553], [1.23, 3.408, 16.031], [0.328, 7.123, 8.681], [4.989, 8.803, 11.136], [0.302, 0.757, 11.061], [2.52, 4.454, 10.199], [0.644, 3.569, 8.589], [4.739, 2.2, 7.434], [10.146, 8.079, 6.307], [4.772, 8.794, 6.696], [9.671, 5.964, 11.373], [6.522, 4.073, 7.769], [7.016, 1.912, 6.157], [3.622, 9.763, 8.874], [6.17, 6.789, 7.816], [4.703, 2.773, 14.441], [5.922, 2.996, 6.678], [5.887, 7.631, 6.443], [7.969, 1.158, 10.165], [8.675, 8.676, 6.79], [10.699, 4.722, 13.972], [8.685, 10.321, 6.839], [0.771, 2.352, 10.898], [0.257, 4.085, 5.982], [2.465, 3.141, 6.606], [7.975, 7.449, 14.005], [2.119, 8.528, 7.125], [7.323, 1.287, 8.606], [10.026, 3.853, 7.435], [3.101, 0.407, 6.538], [5.366, 3.873, 5.418], [4.895, 7.505, 12.086], [0.922, 7.451, 7.187], [3.523, 3.125, 13.432], [6.311, 6.712, 12.072], [9.201, 5.213, 7.836], [3.909, 4.931, 10.92], [5.117, 5.11, 9.82], [3.167, 1.871, 7.286], [7.318, 8.254, 5.953], [9.672, 2.815, 21.948], [8.317, 9.819, 23.408], [3.066, 6.315, 23.418], [8.317, 6.314, 23.41], [9.685, 6.314, 21.941], [7.015, 4.562, 23.047], [9.684, 9.816, 21.94], [9.509, 4.434, 17.642], [6.287, 9.526, 15.295], [3.921, 8.344, 17.814], [1.77, 8.064, 23.048], [7.022, 8.065, 23.04], [9.392, 2.806, 19.838], [8.258, 1.079, 21.458], [5.867, 2.817, 23.476], [0.262, 2.556, 17.543], [5.393, 2.636, 18.056], [3.008, 4.557, 21.467], [1.267, 8.733, 14.405], [1.762, 1.067, 23.055], [7.005, 6.206, 19.37], [4.1, 9.852, 19.899], [6.896, 2.988, 19.323], [9.58, 6.223, 19.744], [7.885, 8.097, 19.421], [0.614, 2.815, 23.478], [5.537, 4.562, 21.663], [2.604, 0.988, 19.418], [3.043, 4.558, 19.336], [4.432, 6.315, 21.946], [0.289, 4.562, 21.665], [5.877, 6.32, 23.468], [1.413, 6.051, 15.821], [6.552, 0.894, 17.75], [3.021, 8.067, 21.464], [5.536, 1.069, 21.664], [4.42, 2.816, 21.955], [0.746, 1.046, 18.713], [-0.051, 9.895, 17.687], [1.749, 3.202, 18.796], [5.878, 9.814, 23.47], [3.995, 1.031, 17.912], [5.547, 8.067, 21.652], [6.766, 9.86, 19.74], [7.015, 1.068, 23.047], [4.144, 2.793, 19.841], [4.432, 9.817, 21.948], [7.793, 7.933, 16.054], [3.058, 2.818, 23.436], [2.632, 7.978, 19.316], [8.259, 4.556, 21.459], [8.294, 4.588, 19.396], [0.625, 6.318, 23.472], [1.738, 6.112, 18.86], [3.066, 9.818, 23.42], [2.856, 4.491, 14.21], [0.288, 1.069, 21.664], [3.007, 1.079, 21.469], [5.292, 9.878, 18.307], [6.582, 8.349, 17.748], [1.764, 4.562, 23.054], [8.309, 2.817, 23.427], [9.16, 7.944, 17.892], [0.299, 8.066, 21.655], [1.632, 9.622, 19.511], [8.272, 8.067, 21.454], [8.045, 1.126, 19.342], [0.034, 6.438, 17.659], [9.295, 9.896, 19.594], [0.624, 9.812, 23.471], [4.12, 6.363, 19.805], [8.92, 9.656, 16.125], [8.29, 4.509, 15.709], [5.32, 6.521, 17.863], [5.125, 4.607, 15.405], [6.575, 3.249, 16.497], [6.774, 5.035, 14.122], [6.858, 0.169, 10.844], [1.178, 8.198, 17.44], [4.649, 8.094, 13.605], [9.01, 1.417, 17.569], [8.727, 2.609, 14.677], [7.7, 1.028, 15.758], [4.33, 6.474, 15.96], [2.372, 2.046, 13.296], [4.385, 4.412, 17.754], [9.61, 2.981, 12.704], [2.827, 7.93, 15.775], [3.639, 9.984, 15.019], [1.571, 0.355, 14.349], [10.439, 7.162, 14.043], [9.393, 6.525, 15.91]]}, "run_times": ["melt and quench of 2 cells with the learned potential PET-MAD, 64 runs (164 atoms): 2,047 to 5,212 s each on 4 vCPUs (AMD EPYC, Intel Xeon).", "r²SCAN relaxation, 128 runs (164 atoms): 135 to 1,045 s each on 16 vCPUs (AMD EPYC, Intel Xeon).", "HSE06 single point, 4 runs (164 atoms): 810 to 1,024 s each on 16 vCPUs (Intel Xeon)."]}